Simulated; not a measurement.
{"formula": "Ru2MnGe", "space_group": "Fm-3m", "property": "relaxed structure and ground state", "method": {"name": "MS2", "program": "VASP 6.6.1", "in_general": "The crystal is relaxed with density functional theory in VASP, a plane-wave PAW code, using MS2, a meta-GGA functional, with spin. DFT starts from a learned potential's guess (PET-MAD or PET-OMat) where that lies near the starting structure, and from the starting structure too where the guess goes far. A few collinear magnetic orders are tried wherever a moment survives, and the relaxation keeps the starting symmetry unless such an order lowers it. All this is at 0 K, for perfectly ordered crystals, without zero-point energy, spin–orbit coupling, a Hubbard U or long-range dispersion forces. VASP gives the energies, forces and stresses, and our own optimiser moves the atoms and the cell, with the stress corrected for the finite cutoff. In our tests, runs on one structure settled in states up to 0.17 eV per atom apart, and volumes were up to 8% too small.", "caveats": ["In our tests on magnetic metals, MS2's runs in VASP on one structure settled in states up to 0.17 eV per atom apart."]}, "caution": "Some of these results are doubtful; see the notes after them.", "values": {"volume_Å3_per_atom": 13.07, "density_g_per_cm3": 10.47, "formation_energy_eV_per_atom": -0.397, "band_gap_eV": 0.0, "magnetic_order": "antiferromagnetic", "net_spin_moment_μB_per_formula_unit": 0.0, "largest_atomic_spin_moment_μB": 3.05}, "structure": {"cell": {"a": 5.936}, "sites": [["Ru", "8c", 0.25, 0.25, 0.25], ["Mn", "4a", 0, 0, 0], ["Ge", "4b", 0.5, 0.5, 0.5]], "relaxed_in": "MS2", "starting_structure": "a calculated one from the Materials Cloud three-dimensional crystals database, as copied in the data set Massive Atomic Diversity", "before_relaxation": {"space_group": "Fm-3m", "cell": {"a": 5.924}, "sites": [["Ru", "8c", 0.25, 0.25, 0.25], ["Mn", "4a", 0, 0, 0], ["Ge", "4b", 0.5, 0.5, 0.5]]}}, "notes_on_the_results": {"notes": ["Relaxed Ru₂MnGe: space group Fm-3m, 4 atoms in the primitive cell, 13.07 Å³ per atom, 10.47 g/cm³", "Neighbours: Ru has 4 Mn at 2.57 Å, 4 Ge at 2.57 Å and 6 Ru at 2.97 Å. Mn has 8 Ru at 2.57 Å and 6 Ge at 2.97 Å. Ge has 8 Ru at 2.57 Å and 6 Mn at 2.97 Å.", "Formation energy: −0.397 eV per atom, from hcp Ru (space group P6_3/mmc), antiferromagnetic distorted δ-Mn (space group I4/mmm, not its usual form) and Ge (space group Fd-3m).", "Magnetism: antiferromagnetic, with no net moment. Spins are opposed in half of the Mn–Mn pairs at 4.20 Å and in all at 5.94 Å. The spins form alternating (111) layers, 3.4 Å apart. The moments within atomic spheres, whose radii are about 0.4 of each atom's shortest bond and so grow with it, are Ru ±0.09, Mn ±3.05 μB.", "This is the lowest state found from five collinear starts. On the structure relaxed from parallel spins, rougher runs with fewer k-points give the states these energies in meV per Mn, by the share of Mn–Mn pairs that are opposed: this order (half at 4.19 Å and all at 5.93 Å), −41; parallel, 0; 2/3 at 4.19 Å and none at 5.93 Å, +50; 2/3 at 4.19 Å and 1/3 at 5.93 Å, +75. With each relaxed and with the full k-points, this state lies 40 meV per Mn below parallel spins. The list leaves out the state without moments, which lies at +1274.", "This order shifts atoms by up to 0.01 Å, which is averaged out in the structure above.", "Band gap (MS2): none, so it is a metal. The density of states at the Fermi level, averaged over about 0.1 eV, is 0.59 per eV per atom."]}, "run_times": {"this_calculation": ["VASP, MS2 single point, 7 runs (light settings): from 1.7 min (4 atoms, 432 k-points) to 11 min (8 atoms, 256 k-points, spin-polarised) on 4 vCPUs (AMD EPYC), summing to 39 min.", "VASP, MS2 single point, 2 runs (spin-polarised): 5.8 min (8 atoms, 500 k-points) and 9.8 min (16 atoms, 128 k-points, light settings) on 16 vCPUs (Intel Xeon).", "The learned potential PET-OMat, finite-difference Hessian to precondition DFT's relaxation, 4 runs: from 8 s to 11 s (both of those: 4 atoms) on 4 vCPUs (Intel Xeon), summing to 38 s.", "VASP, MS2 relaxation, 4 runs (spin-polarised): from 2.1 min (4 atoms, 7×7×7 k-mesh, 2 steps) to 51 min (8 atoms, 500 k-points, 3 steps) on 16 vCPUs, summing to 74 min.", "VASP, MS2 single point with band energies (8 atoms, 500 k-points, bands at 150 k-points, spin-polarised): 14 min on 16 vCPUs (AMD EPYC).", "Together these used 30 vCPU-hours."]}}